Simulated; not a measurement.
{"film": "porous organosilicate glass (SiCOH) with two methyl groups to three Si", "gas": "NO", "method": "Plane-wave PAW DFT in VASP 6.6.1, at Γ, in fixed periodic cells with one neutral molecule or atom of the gas. The learned potential PET-MAD-S 1.6, with D3, proposed the sites and paths, and chose the optimiser's steps. It knows no spin, so it was shown N₂ in place of NO. The search can therefore miss places where NO takes an electron from the film or reacts with it. Any structure here was then relaxed on r²SCAN+rVV10's own forces, with a cutoff of 400 eV and VASP's standard PAW datasets for most non-metals. Those settings also gave the vibrations, and leave multiple bonds such as N₂'s about 1% too long. Energies are single points at those structures, with more accurate datasets and a cutoff of 600 eV, in r²SCAN+rVV10, rev-vdW-DF2, PBE0-D3(BJ) and r²SCAN. The last lacks long-range dispersion, and any of them may prefer another site or path than the first's. NO is held in its doublet, and DFT tried it both ways round at each proposed place. Energies have no zero-point or thermal term, unless they say so.", "cells": "The film is modelled by 5 periodic cells, with no surface, which were chosen from 12 for a low energy and a wide gap. Each was built from chosen groups, with no dangling bond, by Wooten, Winer and Weaire's bond switching on our own rough springs, at a chosen 1.12 g/cm³ and around a pore about 1 nm wide, so its chemistry is assumed, and a deposited film has more defects. The learned potential PET-MAD-S 1.6 then relaxed each, with or without a brief anneal, and kept whichever of 50 or more local disturbances lowered it, and r²SCAN+rVV10 relaxed it to zero stress. This case tried 5 of them, with their atoms relaxed again in VASP.", "check_against_measurements": "This case has no verdict of its own. r²SCAN+rVV10's medians, with zero-point energy, were compared with measurements by marks that were set beforehand. Plain, melt-quenched amorphous SiO₂ passes, against silica glass. For He, Ne, H₂, O₂, Ar and N₂ the barriers to diffusion are off by 0.11 eV (14%) on average, and the permeabilities, at 200 to 1,000 °C, by a factor of 5. With Kr too, the permeabilities' activation energies are off by 0.16 eV (19%). Ar's barriers are too high, and O₂'s and N₂'s too low. SiO₂ of ordinary density that was built by bond switching is too open: its permeabilities are about 30 times too high, and their activation energies just miss their mark of 25%. A looser set of four barriers to diffusion, whose real films may differ from these cells, is off by 44%, and misses its mark of 35%. He's in amorphous ZrSiO₄ is within 1%, and water's is too low by under 10% in SiO₂ and by about a quarter in porous SiCOH, but H₂'s in hydrogenated carbon is six times too high. Against membranes that probably have pores or defects, with no mark, the activation energies of He and H₂ in SiC:H are six to eight times too high, and in the most methylated SiCOH, He's is about 20% too high and CO₂'s a third of the measured one. So a deposited film may pass a gas far more easily than these cells do.", "known_errors": "These are of the barrier to permeation in r²SCAN+rVV10, with percentages of the values' mean size. A case's cells scatter by 0.42 eV (37%) on average, as a standard deviation, so a median of five is itself rough. In cells of 22 films, nearly all of light elements, eight k-points or single points in a second code (our DFT code) each moved it by under 0.01 eV (under 1%) on average. Relaxing at the final settings moved it by 0.02 eV (1%), mostly through one cell that fell by a fifth. In the learned potential, eight copies of the cell with one molecule lowered it by 0.04 eV (3%) on average, and by up to 0.12 eV, in the 20 that converged. A harder search from another seed gave the same value, to 0.03 eV, in 24 of 28 cells, a lower one in two, a higher one in one, and no path in one. ", "film_alone": {"atoms_in_a_cell": {"Si": 27, "C": 18, "O": 45, "H": 54}, "density_g_per_cm3": 1.32, "median_gap_at_Γ_eV": {"r²SCAN+rVV10": 6.24, "rev-vdW-DF2": 5.26, "PBE0-D3(BJ)": 7.77, "r²SCAN": 6.38}}, "definitions": "A cell's path is the lowest that was found on which the gas can go on without end, in any one direction, through the periodic film. A window is a narrow place between two voids, and a top is a maximum of the energy along a path. The barrier to permeation is the highest top's energy minus the free gas's, and is negative where the whole path lies below that. The barrier to diffusion is that top's energy minus the cell's lowest site's, for a gas that has come to equilibrium among the sites. The gas has to stay whole, with no new covalent bond, though it may bind to a metal's ion, and H₂O, NH₃, HF and H₂ to any cation. Nothing here includes pinholes, cracks, grain boundaries, pores wider than a cell or transport after a reaction, any of which can carry far more in a real film. The potential searched the windows, dropping any hop in which the gas reacts, and it alone shows that a path joins up. DFT converged those of its tops that could be the highest, and their rivals, and then relaxed to both sides of the highest. A ring is a loop of the film's bonds at that top. The gas is followed in straight lines from the top to the minima on both sides, and may cross the smallest ring well before or after the top, which counts only if that ring is still whole. A larger ring is also named if one was found around the gas at the top. A top's lowest vibration is taken for the one along the path, and is left out. The gas's vibrations are harmonic, with the film held. One whose force constant is negative or under 0.05 eV/Å² is listed as soft, and is raised to that wherever it's used. The film's strain energy is that of its atoms as they stand, with the gas taken away, minus the relaxed film's. Two of the film's atoms count as bonded up to 0.33 Å beyond their covalent radii's sum, but not a metal to a metal, Si or Ge, nor two cations that only share an edge. A bond is listed as broken or made only if their distance also changes by more than 0.5 Å.", "cells_with_a_value": 5, "doubts": ["Some of these results are doubtful; see the notes after them."], "median_barrier_to_permeation_eV": {"r²SCAN+rVV10": -0.13, "rev-vdW-DF2": -0.14, "PBE0-D3(BJ)": -0.13, "r²SCAN": -0.04}, "methods_with_dispersion_agree_on_that": {"on_the_sign": true, "spread_eV": 0.01, "as_a_percent_of_r²SCAN+rVV10's": 8}, "median_barrier_to_diffusion_eV": {"r²SCAN+rVV10": 0.12, "rev-vdW-DF2": 0.1, "PBE0-D3(BJ)": 0.07, "r²SCAN": 0.06}, "r²SCAN+rVV10's_medians_with_the_gas's_zero-point_energy_eV": {"permeation": -0.12, "diffusion": 0.11}, "rough_permeability": {"about": "By transition-state theory at each cell's highest top alone: (kT/h) × (q_top/q_gas) × exp(−E/kT) × L²/(3V) ÷ RT. E is the barrier to permeation with no zero-point energy, L the path's repeat and V the cell's volume. q_top is the partition function of the gas's vibrations there, less the lowest, and q_gas the free ideal gas's in a unit volume, both from the bottoms of their wells. Every method takes r²SCAN+rVV10's vibrations. For a dilute gas, the flux through a film is this times the difference in pressure, divided by the thickness. It leaves out other paths and tops, tunnelling, the film's own motion and any change in the film on heating. It's therefore uncertain by a power of ten at best, and by many where the barrier is high, the film is cold or the cells differ.", "median_log10_of_mol_per_m_s_Pa": {"25 °C": {"r²SCAN+rVV10": -11.5, "rev-vdW-DF2": -11.3, "PBE0-D3(BJ)": -11.4, "r²SCAN": -13.0}, "200 °C": {"r²SCAN+rVV10": -12.0, "rev-vdW-DF2": -11.9, "PBE0-D3(BJ)": -11.9, "r²SCAN": -12.9}, "400 °C": {"r²SCAN+rVV10": -12.2, "rev-vdW-DF2": -12.1, "PBE0-D3(BJ)": -12.1, "r²SCAN": -12.9}}, "r²SCAN+rVV10's_in_each_cell": {"25 °C": [-11.5, -11.7, -10.8, -11.9, -10.6], "200 °C": [-12.0, -12.1, -11.4, -12.3, -11.5], "400 °C": [-12.2, -12.3, -11.6, -12.4, -11.8]}}, "by_cell": {"cell 1": {"search": "The potential tried 75 windows and relaxed 110 hops among 153 sites, in 34,365 force calls. The path repeats after 13.3 Å. DFT was run at 7 of its 7 tops, and at 5 of rival paths.", "highest_top": {"energy_above_the_free_gas_eV": {"r²SCAN+rVV10": -0.13, "rev-vdW-DF2": -0.14, "PBE0-D3(BJ)": -0.13, "r²SCAN": -0.03}, "r²SCAN+rVV10": {"it_is": "the highest of a few structures that were relaxed across the path, as no saddle converged near the proposed one", "zero-point_energy_above_the_free_gas's_eV": 0.01, "gas's_wavenumbers_per_cm": ["soft", "soft", 50, 60, 1990], "gas's_bonds_Å": [1.165], "nearest_contacts_Å": "N···H 2.72, N···H 2.90, O···H 2.91, N···H 3.15, O···C 3.58, O···H 3.59", "gas's_Bader_charge": -0.01, "gas's_share_of_its_free_spin": 0.99, "from_its_centre_to_the_untouched_film's_nearest_atom_Å": 2.6, "film's_largest_move_Å": "H 0.29", "film's_strain_energy_eV": 0.01, "film's_bonds_changed": "none", "gas's_atoms_from_its_centre_Å": "N 0.03 -0.58 -0.21; O -0.03 0.51 0.18", "film's_atoms_within_4_Å_of_that_centre": "H -0.66 -1.71 2.16; H 1.63 1.31 -2.07; H -2.76 -0.63 -1.01; H 0.25 0.78 -3.05; C 1.22 1.28 -3.08; H -3.48 0.86 1.12; C -0.58 -2.29 3.09"}}, "barrier_to_diffusion_eV": {"r²SCAN+rVV10": 0.14, "rev-vdW-DF2": 0.1, "PBE0-D3(BJ)": 0.07, "r²SCAN": 0.06}, "the_step_across_that_top_in_r²SCAN+rVV10": {"gas's_move_Å": 6.2, "film's_largest_move_Å": 0.2, "smallest_ring_found_that_the_gas_passes_through": "our search found none, but can miss a large one", "top_above_the_minima_on_its_two_sides,_at_the_relaxations'_settings_eV": [0.12, 0.07]}}, "cell 2": {"search": "The potential tried 74 windows and relaxed 93 hops among 119 sites, in 28,535 force calls. The path repeats after 12.7 Å. DFT was run at 10 of its 11 tops, and at 6 of rival paths.", "highest_top": {"energy_above_the_free_gas_eV": {"r²SCAN+rVV10": -0.12, "rev-vdW-DF2": -0.13, "PBE0-D3(BJ)": -0.13, "r²SCAN": -0.04}, "r²SCAN+rVV10": {"it_is": "the highest of a few structures that were relaxed across the path, as no saddle converged near the proposed one", "zero-point_energy_above_the_free_gas's_eV": 0.01, "gas's_wavenumbers_per_cm": ["soft", "soft", 50, 60, 1990], "gas's_bonds_Å": [1.165], "nearest_contacts_Å": "N···H 2.86, N···H 2.90, N···H 3.04, O···H 3.53, N···H 3.66, N···H 3.73", "gas's_Bader_charge": 0.0, "gas's_share_of_its_free_spin": 0.99, "from_its_centre_to_the_untouched_film's_nearest_atom_Å": 2.99, "film's_largest_move_Å": "H 0.08", "film's_strain_energy_eV": 0.0, "film's_bonds_changed": "none", "gas's_atoms_from_its_centre_Å": "N 0.32 -0.40 0.35; O -0.28 0.35 -0.31", "film's_atoms_within_4_Å_of_that_centre": "H -1.93 -1.38 1.82; H -0.20 -0.18 3.19; H 1.88 -2.33 -1.41; H 2.42 2.09 -1.80; H 2.53 2.93 -0.25; H -1.46 1.04 3.47; C -2.95 -1.62 2.12"}}, "barrier_to_diffusion_eV": {"r²SCAN+rVV10": 0.14, "rev-vdW-DF2": 0.11, "PBE0-D3(BJ)": 0.1, "r²SCAN": 0.06}, "the_step_across_that_top_in_r²SCAN+rVV10": {"gas's_move_Å": 1.4, "film's_largest_move_Å": 0.1, "smallest_ring_found_that_the_gas_passes_through": "our search found none, but can miss a large one", "top_above_the_minima_on_its_two_sides,_at_the_relaxations'_settings_eV": [0.0, 0.01]}}, "cell 3": {"search": "The potential tried 78 windows and relaxed 135 hops among 119 sites, in 42,230 force calls. The path repeats after 18.7 Å. DFT was run at 12 of its 16 tops, and at 4 of rival paths.", "highest_top": {"energy_above_the_free_gas_eV": {"r²SCAN+rVV10": -0.15, "rev-vdW-DF2": -0.16, "PBE0-D3(BJ)": -0.15, "r²SCAN": -0.05}, "r²SCAN+rVV10": {"it_is": "the highest of a few structures that were relaxed across the path, as no saddle converged near the proposed one", "zero-point_energy_above_the_free_gas's_eV": 0.01, "gas's_wavenumbers_per_cm": ["soft", 30, 40, 50, 1990], "gas's_bonds_Å": [1.165], "nearest_contacts_Å": "O···H 2.82, N···H 3.13, O···H 3.17, O···H 3.40, N···C 3.75, N···H 3.78", "gas's_Bader_charge": 0.0, "gas's_share_of_its_free_spin": 0.99, "from_its_centre_to_the_untouched_film's_nearest_atom_Å": 2.87, "film's_largest_move_Å": "H 0.17", "film's_strain_energy_eV": 0.0, "film's_bonds_changed": "none", "gas's_atoms_from_its_centre_Å": "N -0.37 0.42 0.27; O 0.33 -0.36 -0.24", "film's_atoms_within_4_Å_of_that_centre": "H 1.11 1.22 -2.44; H -1.96 0.84 -2.40; H -1.71 -0.90 -2.60; H 2.91 1.37 1.12; C -2.36 -0.06 -2.88; C 0.98 2.11 -3.06; H -0.09 2.26 -3.23"}}, "barrier_to_diffusion_eV": {"r²SCAN+rVV10": 0.09, "rev-vdW-DF2": 0.04, "PBE0-D3(BJ)": 0.02, "r²SCAN": 0.03}, "the_step_across_that_top_in_r²SCAN+rVV10": {"gas's_move_Å": 2.7, "film's_largest_move_Å": 0.3, "smallest_ring_found_that_the_gas_passes_through": "our search found none, but can miss a large one", "top_above_the_minima_on_its_two_sides,_at_the_relaxations'_settings_eV": [0.02, 0.04]}}, "cell 4": {"search": "The potential tried 75 windows and relaxed 87 hops among 121 sites, in 30,857 force calls. The path repeats after 12.6 Å. DFT was run at 8 of its 8 tops, and at 8 of rival paths.", "highest_top": {"energy_above_the_free_gas_eV": {"r²SCAN+rVV10": -0.12, "rev-vdW-DF2": -0.1, "PBE0-D3(BJ)": -0.11, "r²SCAN": -0.03}, "r²SCAN+rVV10": {"it_is": "the highest of a few structures that were relaxed across the path, as no saddle converged near the proposed one", "zero-point_energy_above_the_free_gas's_eV": 0.01, "gas's_wavenumbers_per_cm": ["soft", 40, 50, 60, 1990], "gas's_bonds_Å": [1.165], "nearest_contacts_Å": "O···H 2.99, O···H 3.03, N···H 3.05, N···H 3.09, O···H 3.18, O···H 3.24", "gas's_Bader_charge": 0.0, "gas's_share_of_its_free_spin": 0.99, "from_its_centre_to_the_untouched_film's_nearest_atom_Å": 3.03, "film's_largest_move_Å": "H 0.11", "film's_strain_energy_eV": 0.0, "film's_bonds_changed": "none", "gas's_atoms_from_its_centre_Å": "N -0.39 -0.35 0.33; O 0.34 0.31 -0.29", "film's_atoms_within_4_Å_of_that_centre": "H -1.55 0.33 -2.59; H -1.68 2.48 -0.90; H 0.47 -2.79 -1.37; H -2.69 -0.67 -1.65; H 0.26 -1.69 -2.75; H -1.15 -2.50 -2.04; C -0.09 -2.63 -2.30; C -2.61 0.05 -2.47; H -0.20 3.28 -1.47; C -1.17 3.44 -0.99; H -0.99 3.83 0.02; H -3.16 0.95 -2.19"}}, "barrier_to_diffusion_eV": {"r²SCAN+rVV10": 0.12, "rev-vdW-DF2": 0.13, "PBE0-D3(BJ)": 0.09, "r²SCAN": 0.06}, "the_step_across_that_top_in_r²SCAN+rVV10": {"gas's_move_Å": 3.7, "film's_largest_move_Å": 0.2, "smallest_ring_found_that_the_gas_passes_through": "our search found none, but can miss a large one", "top_above_the_minima_on_its_two_sides,_at_the_relaxations'_settings_eV": [0.02, 0.01]}}, "cell 5": {"search": "The potential tried 75 windows and relaxed 152 hops among 100 sites, in 41,856 force calls. The path repeats after 17.5 Å. DFT was run at 13 of its 13 tops, and at 3 of rival paths.", "highest_top": {"energy_above_the_free_gas_eV": {"r²SCAN+rVV10": -0.19, "rev-vdW-DF2": -0.19, "PBE0-D3(BJ)": -0.18, "r²SCAN": -0.05}, "r²SCAN+rVV10": {"it_is": "the highest of a few structures that were relaxed across the path, as no saddle converged near the proposed one", "zero-point_energy_above_the_free_gas's_eV": 0.01, "gas's_wavenumbers_per_cm": ["soft", 50, 70, 80, 1990], "gas's_bonds_Å": [1.165], "nearest_contacts_Å": "N···H 2.71, O···H 2.73, O···H 2.78, O···H 3.09, N···H 3.16, N···H 3.16", "gas's_Bader_charge": -0.01, "gas's_share_of_its_free_spin": 0.99, "from_its_centre_to_the_untouched_film's_nearest_atom_Å": 2.66, "film's_largest_move_Å": "H 0.25", "film's_strain_energy_eV": 0.01, "film's_bonds_changed": "none", "gas's_atoms_from_its_centre_Å": "N 0.33 -0.51 -0.13; O -0.28 0.45 0.11", "film's_atoms_within_4_Å_of_that_centre": "H 0.44 0.55 2.74; H 0.73 1.94 -2.00; H -1.28 -2.47 -1.11; H -2.65 -0.87 1.59; O -1.58 0.04 -2.94; H 1.20 -1.86 2.59; H -2.62 -2.33 0.57; H -0.11 -2.64 -2.43; C -1.18 -2.68 -2.18; C 0.23 2.26 -2.92; C -3.26 -1.53 0.97; H -3.64 -0.96 0.12; H 3.75 -0.63 0.38; C 0.42 0.86 3.79; Si -0.44 0.82 -3.83; H -3.62 1.11 -1.10"}}, "barrier_to_diffusion_eV": {"r²SCAN+rVV10": 0.06, "rev-vdW-DF2": 0.05, "PBE0-D3(BJ)": 0.03, "r²SCAN": 0.04}, "the_step_across_that_top_in_r²SCAN+rVV10": {"gas's_move_Å": 2.7, "film's_largest_move_Å": 0.3, "smallest_ring_found_that_the_gas_passes_through": "our search found none, but can miss a large one", "top_above_the_minima_on_its_two_sides,_at_the_relaxations'_settings_eV": [0.03, 0.01]}}}, "notes_on_the_results": {"doubts": ["The search in cell 2 stopped at its limit, so a lower path is more likely to have been missed there.", "The search in cell 3 stopped at its limit, so a lower path is more likely to have been missed there.", "The search in cell 4 stopped at its limit, so a lower path is more likely to have been missed there."]}, "run_times": ["r²SCAN+rVV10 relaxation and vibrations of the free gas, in VASP (2 atoms): 623 s on 16 vCPUs (Intel Xeon).", "single points in r²SCAN+rVV10, then rev-vdW-DF2, then r²SCAN, then PBE0-D3(BJ), in VASP, 16 runs (2 to 146 atoms): 379 to 5,051 s each on 16 vCPUs (AMD EPYC, Intel Xeon).", "r²SCAN+rVV10 relaxation of the film alone, in VASP, 5 runs (144 atoms): 348 to 709 s each on 16 vCPUs (AMD EPYC, Intel Xeon).", "the search for sites and paths with the learned potential PET-MAD-S 1.6, 5 runs (146 atoms): 4,253 to 9,162 s each on 16 vCPUs (AMD EPYC, Intel Xeon).", "r²SCAN+rVV10 relaxation of the gas at a site, in VASP, 40 runs (146 atoms): 447 to 4,570 s each on 16 vCPUs (AMD EPYC, Intel Xeon).", "r²SCAN+rVV10 search for the saddle at a top, in VASP, 152 runs (146 atoms): 1,048 to 15,039 s each on 16 vCPUs (AMD EPYC, Intel Xeon).", "r²SCAN+rVV10 relaxations from both sides of the highest top, in VASP, 5 runs (146 atoms): 4,254 to 8,601 s each on 16 vCPUs (AMD EPYC, Intel Xeon).", "single points in r²SCAN+rVV10, in VASP, 10 runs (144 atoms): 330 to 660 s each on 16 vCPUs (AMD EPYC, Intel Xeon).", "r²SCAN+rVV10 vibrations of the gas in the held film, in VASP, 10 runs (146 atoms): 2,170 to 5,931 s each on 16 vCPUs (AMD EPYC, Intel Xeon)."]}